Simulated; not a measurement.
{"formula": "RbCuZrTe3", "space_group": "P2_1/m", "property": "relaxed structure and formation energy", "method": {"name": "r²SCAN+rVV10", "program": "dft"}, "notes": ["DFT took every step of the relaxation. No distortion of lower symmetry was looked for, except any that an order of spins or orbitals brings, so the crystal may be unstable against one.", "The hull is built from a list of measured and predicted phases of these elements, in the same method. Most of those were relaxed by a learned potential and then loosely by DFT, which in a few left the potential's cell as it was.", "In our tests the cohesive energies of 22 transition metals missed by 0.4 eV per atom on average, and a compound carries its elements' errors in proportion.", "A label such as Te1 counts that element's sites, in the structure's order.", "The formation energy is relative to bcc Rb, fcc Cu, ω-Zr (lower in r²SCAN+rVV10 than its usual form) and trigonal Te.", "Our list of phases has no other structure of this formula, so none was compared.", "r²SCAN+rVV10 puts Cu's and Ag's filled d levels too high, so such a compound's gap is typically 0.6 to 1.1 eV too narrow, and can close.", "With spin–orbit coupling a gap in r²SCAN+rVV10 is usually too narrow, so it needn't be nearer the real one than the gap without."], "caution": "Some of these results are doubtful; see the notes after them.", "structure": {"cell": {"a": 8.998, "b": 4.158, "c": 10.886, "beta": 113.37}, "sites": [["Rb", "2e", 0.2302, 0.25, 0.2033], ["Cu", "2e", 0.4138, 0.25, 0.8935], ["Zr", "2e", 0.8006, 0.25, 0.3315], ["Te", "2e", 0.416, 0.25, 0.6552], ["Te", "2e", 0.7313, 0.25, 0.0547], ["Te", "2e", 0.9521, 0.25, 0.6302]], "relaxed_in": "r²SCAN+rVV10", "before_relaxation": {"source": "a calculated one from the Open Quantum Materials Database", "space_group": "P2_1/m", "cell": {"a": 9.139, "b": 4.182, "c": 11.028, "beta": 113.84}, "sites": [["Rb", "2e", 0.2257, 0.25, 0.2045], ["Cu", "2e", 0.4117, 0.25, 0.8928], ["Zr", "2e", 0.7988, 0.25, 0.33], ["Te", "2e", 0.415, 0.25, 0.656], ["Te", "2e", 0.7312, 0.25, 0.0547], ["Te", "2e", 0.9546, 0.25, 0.6283]]}}, "values": {"formation_energy_eV_per_atom": -0.947, "energy_above_hull_meV_per_atom": 0, "cohesive_energy_eV_per_atom": 4.02, "band_gap_eV": 0.15, "gap_is_direct": false, "least_direct_gap_eV": 0.23, "density_g_per_cm3": 5.53, "volume_Å3_per_atom": 31.16, "magnetic_order": "none", "formation_energy_with_spin_orbit_eV_per_atom": -0.94, "band_gap_with_spin_orbit_eV": 0.0, "states_at_fermi_level_with_spin_orbit_per_eV_per_atom": 0.017, "dimensions_of_bonding": 3, "is_polar": false, "nearest_neighbours_Å": {"Cu–Te": 2.6, "Zr–Te": 2.83, "Rb–Te": 3.56}, "neighbours": {"Rb": "7 Te (6 at 3.56 to 3.62 and 1 at 4.12 Å) [1 more Te at 4.52 Å]", "Cu": "4 Te (1 at 2.60, 2 at 2.63 and 1 at 2.70 Å), 2 Cu at 3.04 Å and 2 Zr at 3.21 Å [CuTe₄ tetrahedron, angles 103 to 114°]", "Zr": "6 Te at 2.83 to 2.99 Å and 2 Cu at 3.21 Å [ZrTe₆ octahedron, angles 82 to 101°]", "Te1": "1 Cu at 2.60 Å, 2 Zr at 2.89 Å and 2 Rb at 3.60 Å", "Te2": "3 Cu (2 at 2.63 and 1 at 2.70 Å), 1 Zr at 2.83 Å and 3 Rb (2 at 3.62 and 1 at 4.12 Å)", "Te3": "3 Zr (2 at 2.95 and 1 at 2.99 Å) and 2 Rb at 3.56 Å"}, "lowest_mixture_of_other_formulas": [{"formula": "Rb2Cu2ZrTe4", "space_group": "C222", "share_of_atoms": 0.75, "formation_energy_eV_per_atom": -0.875, "structure_is_from": "OQMD"}, {"formula": "ZrTe2", "space_group": "P-3m1", "share_of_atoms": 0.25, "formation_energy_eV_per_atom": -1.057, "structure_is_from": "the Materials Project"}], "energy_above_that_mixture_meV_per_atom": -27}, "notes_on_the_results": {"notes": ["The values with spin–orbit coupling rest on a further run, with no atom moved. All the others leave it out. The states at the Fermi level that it has with the coupling are averaged over about 0.1 eV, and the mesh of k-points doesn't resolve so few.", "With a gap as narrow as this crystal's, r²SCAN+rVV10 can put the wrong valley lowest, as it does in Ge.", "Through its 4 Te, Cu shares edges with 2 Cu and 2 Zr, and corners with 2 Cu (Cu–Te–Cu 104°) and 1 Zr. Through its 6 Te, Zr shares edges with 2 Cu and 4 Zr, and a corner with 1 Cu. That count leaves out Rb.", "Started from a learned potential's guess instead, DFT relaxes the crystal into another form, which isn't clearly lower.", "No moments survive from a start with parallel spins.", "The band gap is indirect, from Γ to the zone-boundary point k = (0, 0, 0.5). The least direct gap lies at Γ. Here k is in the reciprocal axes of the conventional cell.", "With spin–orbit coupling any gap is at most 0.04 eV."], "on_the_method": {"known_error": "On compounds with a large volume per atom in our tests, it missed measured formation enthalpies by 0.06 eV per atom and volumes by 1.7% on average. Its competing phases and elements may have used any of our builds. Put on one zero, their energies agreed within 0.13 meV per atom in nine of ten, but about one magnetic run in fifty ended in another state."}}, "run_times": {"relaxation_and_ground_state": ["The learned potential PET-MAD, first guess at the structure, which DFT may not use (12 atoms): 14 s on 4 vCPUs (Intel Xeon).", "r²SCAN+rVV10 single point, 7 runs (12 atoms): from 16 s (36 k-points, light settings) to 28 s (36 k-points, spin-polarised, light settings) on 4 vCPUs (Intel Xeon), summing to 2.5 min.", "r²SCAN+rVV10 single point, 5 runs (12 atoms): from 11 s (128 k-points) to 17 s (144 k-points) on 16 vCPUs (Intel Xeon), summing to 66 s.", "r²SCAN+rVV10 relaxation, 3 runs (12 atoms): from 10 s (30 k-points, 5 steps) to 22 s (60 k-points, 5 steps) on 16 vCPUs (Intel Xeon), summing to 54 s.", "r²SCAN+rVV10 single point with band energies, 3 runs (12 atoms, 60 k-points): from 12 s (bands at 10 k-points) to 17 s (bands at 120 k-points) on 16 vCPUs (Intel Xeon), summing to 42 s.", "r²SCAN+rVV10+SOC single point with band energies (12 atoms, 36 k-points, bands at 12 k-points): 44 s on 16 vCPUs (Intel Xeon).", "r²SCAN+rVV10+SOC single point with density of states (12 atoms, 70 k-points, 560-point k-mesh for the density of states): 5.6 min on 16 vCPUs (AMD EPYC).", "Together these used 2.6 vCPU-hours."]}}